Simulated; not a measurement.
{"formula": "Ta5Nb5Rh2", "space_group": "C2/m", "property": "relaxed structure and formation energy", "method": {"name": "r²SCAN", "program": "dft", "known_error": "On alloys and other crystals with few anions or none in our tests, it missed measured formation enthalpies by 0.05 eV per atom and volumes by 1.5% on average. Its competing phases and elements may have used any of our builds. Put on one zero, their energies agreed within 0.13 meV per atom in nine of ten, but about one magnetic run in fifty ended in another state."}, "notes": ["A learned potential took the relaxation's first steps, and DFT finished it. No distortion of lower symmetry was looked for, except any that an order of spins or orbitals brings, so the crystal may be unstable against one.", "The values with spin–orbit coupling rest on a further run, with no atom moved. All the others leave it out.", "The hull is built from a list of measured and predicted phases of these elements, in the same method. Most of those were relaxed by a learned potential and then loosely by DFT, which in a few left the potential's cell as it was.", "In our tests the cohesive energies of 22 transition metals missed by 0.4 eV per atom on average, and a compound carries its elements' errors in proportion.", "The states at the Fermi level are averaged over about 0.1 eV.", "A label such as Ta1 counts that element's sites, in the structure's order.", "The formation energy is relative to bcc Ta, bcc Nb and fcc Rh.", "Our list of phases has no other structure of this formula, so none was compared."], "structure": {"cell": {"a": 13.804, "b": 4.6, "c": 7.984, "beta": 125.34}, "sites": [["Ta", "2a", 0, 0, 0], ["Ta", "4i", 0.0858, 0, 0.4205], ["Ta", "4i", 0.1661, 0, 0.8376], ["Nb", "2d", 0, 0.5, 0.5], ["Nb", "4i", 0.2497, 0, 0.2574], ["Nb", "4i", 0.4177, 0, 0.0873], ["Rh", "4i", 0.3337, 0, 0.6689]], "relaxed_in": "r²SCAN", "before_relaxation": {"source": "a calculated one from the Alexandria database", "space_group": "C2/m", "cell": {"a": 13.855, "b": 4.631, "c": 8.03, "beta": 125.19}, "sites": [["Ta", "2a", 0, 0, 0], ["Ta", "4i", 0.0858, 0, 0.42], ["Ta", "4i", 0.1659, 0, 0.8365], ["Nb", "2d", 0, 0.5, 0.5], ["Nb", "4i", 0.2494, 0, 0.256], ["Nb", "4i", 0.4174, 0, 0.087], ["Rh", "4i", 0.3349, 0, 0.6707]]}}, "values": {"formation_energy_eV_per_atom": -0.199, "energy_above_hull_meV_per_atom": 50, "cohesive_energy_eV_per_atom": 7.1, "band_gap_eV": 0.0, "states_at_fermi_level_per_eV_per_atom": 0.61, "unenhanced_sommerfeld_coefficient_mJ_per_K2_per_mol_of_atoms": 1.44, "density_g_per_cm3": 12.65, "volume_Å3_per_atom": 17.23, "magnetic_order": "none", "formation_energy_with_spin_orbit_eV_per_atom": -0.201, "band_gap_with_spin_orbit_eV": 0.0, "states_at_fermi_level_with_spin_orbit_per_eV_per_atom": 0.61, "dimensions_of_bonding": 3, "is_polar": false, "nearest_neighbours_Å": {"Nb–Rh": 2.78, "Ta–Nb": 2.79, "Ta–Rh": 2.79, "Nb–Nb": 2.8}, "neighbours": {"Ta1": "6 Nb (2 at 2.81 and 4 at 2.83 Å), 4 Ta (2 at 2.84 and 2 at 3.22 Å) and 4 Rh at 3.24 Å", "Ta2": "3 Rh (1 at 2.79 and 2 at 2.82 Å), 7 Nb (2 at 2.82 and 5 at 3.20 to 3.26 Å) and 4 Ta (3 at 2.84 and 1 at 3.27 Å)", "Ta3": "8 Nb (6 at 2.79 to 2.87 and 2 at 3.27 Å), 5 Ta (2 at 2.84, 1 at 3.22 and 2 at 3.23 Å) and 1 Rh at 3.28 Å", "Nb1": "4 Nb (2 at 2.80 and 2 at 2.82 Å), 8 Ta (4 at 2.82 and 4 at 3.27 Å) and 2 Rh at 3.27 Å", "Nb2": "3 Rh at 2.78 Å, 7 Ta at 2.81 to 3.21 Å and 4 Nb (1 at 2.82, 2 at 3.29 and 1 at 3.30 Å)", "Nb3": "7 Ta (2 at 2.79, 3 at 2.83 and 2 at 3.26 Å), 5 Nb (1 at 2.80 and 4 at 3.28 to 3.30 Å) and 2 Rh at 2.80 and 2.83 Å", "Rh": "6 Nb (5 at 2.78 to 2.83 and 1 at 3.27 Å), 6 Ta (3 at 2.79 to 2.82 and 3 at 3.24 to 3.28 Å) and 2 Rh at 3.27 Å"}, "lowest_mixture_of_other_formulas": [{"formula": "Ta4Nb4Rh", "space_group": "I4/mmm", "share_of_atoms": 0.487, "formation_energy_eV_per_atom": -0.186, "structure_is_from": "Alexandria"}, {"formula": "Ta2NbRh", "space_group": "Ama2", "share_of_atoms": 0.4, "formation_energy_eV_per_atom": -0.349, "structure_is_from": "OQMD"}, {"formula": "Nb8Rh", "space_group": "I4/mmm", "share_of_atoms": 0.113, "formation_energy_eV_per_atom": -0.157, "structure_is_from": "OQMD"}], "energy_above_that_mixture_meV_per_atom": 50}, "notes_on_the_results": {"notes": ["No lower state came from starting with parallel or opposed spins."]}, "run_times": {"relaxation_and_ground_state": ["The learned potential PET-MAD, first guess at the structure, which DFT may not use (12 atoms): 13 s on 4 vCPUs (Intel Xeon).", "r²SCAN single point, 3 runs (12 atoms): from 23 s (192 k-points, light settings) to 25 s (45 k-points, spin-polarised) on 4 vCPUs (Intel Xeon), summing to 71 s.", "r²SCAN single point, 11 runs: from 8 s (12 atoms, 240 k-points, light settings) to 37 s (24 atoms, 96 k-points, spin-polarised, light settings) on 16 vCPUs (AMD EPYC), summing to 3.2 min.", "r²SCAN relaxation (12 atoms, 192 k-points, 8 steps): 15 s on 16 vCPUs (AMD EPYC).", "r²SCAN single point with band energies (12 atoms, 240 k-points, bands at 298 k-points): 17 s on 16 vCPUs (AMD EPYC).", "r²SCAN single point with density of states (12 atoms, 108 k-points, 864-point k-mesh for the density of states): 12 s on 16 vCPUs (AMD EPYC).", "r²SCAN+SOC single point with density of states (12 atoms, 108 k-points, 864-point k-mesh for the density of states): 41 s on 16 vCPUs (AMD EPYC).", "Together these used 79 vCPU-minutes."]}}